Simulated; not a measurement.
{"formula": "Zr6FeS2", "space_group": "Pnnm", "property": "electric field gradients and quadrupole couplings", "method": {"name": "r²SCAN", "program": "dft", "known_error": "In our tests on 74 crystals, none a known magnet or with a U, 83 quadrupole couplings lay typically 10% from the measured ones, but small ones can be far off, and in four salts with nearly degenerate d orbitals Fe's Mössbauer splittings were mostly 1.6 to 3 times too large."}, "notes": ["The gradients are for atoms at rest. Vzz is the tensor's principal value of largest size. A coupling is the size of eQVzz/h, for the isotope's tabulated quadrupole moment Q (Stone, IAEA, INDC(NDS)-0833, 2021). A site's number counts its element's sites in the structure's order.", "The gradients are those of the magnetic state, whose order, uneven filling of the orbitals or slight distortion can give a site a gradient or an asymmetry that the structure's symmetry forbids. Where it makes a site's atoms differ, the largest is given. An NQR line leaves out the hyperfine field of that order, which would split it.", "The remaining notes are on the crystal's structure and ground state.", "r²SCAN can give a metal moments that are too large, or that the real one lacks, and can choose the wrong order."], "caution": "Some of these results are doubtful; see the notes after them.", "structure": {"cell": {"a": 12.729, "b": 15.611, "c": 3.471}, "sites": [["Zr", "4g", 0.0243, 0.1062, 0], ["Zr", "4g", 0.0891, 0.5785, 0], ["Zr", "4g", 0.3069, 0.7081, 0], ["Zr", "4g", 0.3351, 0.4812, 0], ["Zr", "4g", 0.3806, 0.9137, 0], ["Zr", "4g", 0.4108, 0.249, 0], ["Fe", "4g", 0.2566, 0.0913, 0], ["S", "4g", 0.0613, 0.2888, 0], ["S", "4g", 0.188, 0.8491, 0]], "relaxed_in": "r²SCAN", "starting_structure": "a calculated one from the Materials Project"}, "values": {"sites": {"Zr1": {"Vzz_1e21_V_per_m2": -4.98, "asymmetry": 0.94, "isotope": "91Zr", "quadrupole_coupling_size_MHz": 21.2, "highest_NQR_line_MHz": 5.65}, "Zr2": {"Vzz_1e21_V_per_m2": 8.25, "asymmetry": 0.1, "isotope": "91Zr", "quadrupole_coupling_size_MHz": 35.1, "highest_NQR_line_MHz": 10.5}, "Zr3": {"Vzz_1e21_V_per_m2": -1.84, "asymmetry": 0.8, "isotope": "91Zr", "quadrupole_coupling_size_MHz": 7.83, "highest_NQR_line_MHz": 2.14}, "Zr4": {"Vzz_1e21_V_per_m2": 3.9, "asymmetry": 0.32, "isotope": "91Zr", "quadrupole_coupling_size_MHz": 16.6, "highest_NQR_line_MHz": 4.88}, "Zr5": {"Vzz_1e21_V_per_m2": -0.52, "asymmetry": 0.26, "isotope": "91Zr", "quadrupole_coupling_size_MHz": 2.22, "highest_NQR_line_MHz": 0.657}, "Zr6": {"Vzz_1e21_V_per_m2": -8.02, "asymmetry": 0.02, "isotope": "91Zr", "quadrupole_coupling_size_MHz": 34.1, "highest_NQR_line_MHz": 10.2}, "Fe": {"Vzz_1e21_V_per_m2": 6.32, "asymmetry": 0.11}, "S1": {"Vzz_1e21_V_per_m2": 1.73, "asymmetry": 0.72, "Vzz_axis": "at 82° to its shortest bond (to Zr)", "isotope": "33S", "quadrupole_coupling_size_MHz": 2.91, "highest_NQR_line_MHz": 1.57}, "S2": {"Vzz_1e21_V_per_m2": -1.96, "asymmetry": 0.34, "Vzz_axis": "along c", "isotope": "33S", "quadrupole_coupling_size_MHz": 3.29, "highest_NQR_line_MHz": 1.68}}}, "ground_state": {"method": "r²SCAN", "program": "dft", "energy_above_hull_meV_per_atom": 13, "magnetic_order": "antiferromagnetic"}, "notes_on_the_results": {"notes": ["By Löwdin's projections, S1's p orbital along the axis of Vzz holds 1.51 electrons, and the two across it 1.53 each on average; S2's p orbital along the axis of Vzz holds 1.57 electrons, and the two across it 1.53 each on average. These counts move charge from anions to cations, so they compare only between sites with like neighbours, and to about 0.03 electron. In our tests an imbalance of under 0.2 electron followed the gradient poorly.", "At Zr1, Zr2, Zr3, Zr4, Zr5, Zr6 and Fe, a coarser mesh of k-points may change the gradient by up to a quarter, or by 0.04 × 10²¹ V/m² where it is small.", "Where the asymmetry is near 1, Vzz's sign and axis say little."]}, "run_times": {"this_property": ["r²SCAN single point with electric field gradients, 2 runs (36 atoms, spin-polarised): 3.8 min (72 k-points) and 14 min (156 k-points) on 16 vCPUs.", "r²SCAN single point (36 atoms, 132 k-points, spin-polarised): 10 min on 16 vCPUs (Intel Xeon).", "Together these used 7.5 vCPU-hours."]}}